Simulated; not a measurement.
{"formula": "Ti(SO3)2", "space_group": "P2_1/c", "property": "spin–orbit splittings at the band edges", "method": {"name": "r²SCAN with spin–orbit coupling", "program": "dft", "known_error": "In our tests on 11 semiconductors with no atom heavier than tellurium, r²SCAN's split-off energies were typically 5% under the measured ones (in Carrier and Wei, arXiv:cond-mat/0403409), while its gaps are usually too narrow, and its spin splittings have had only one test against measurement (Sakano et al., arXiv:1205.3005)."}, "notes": ["The bands, and so the gap, were made self-consistent with spin–orbit coupling, with no atom moved.", "The crystal has an inversion, which with time reversal keeps every level twofold, so no band's spins are split.", "Coordinates of k are in the reciprocal axes of the conventional cell.", "The remaining notes are on the crystal's structure and ground state.", "In our tests on oxides, the gap in r²SCAN with a U missed measured ones by 0.5 eV on average, and was about as often too wide as too narrow."], "structure": {"cell": {"a": 4.69, "b": 8.009, "c": 6.809, "beta": 111.29}, "sites": [["Ti", "2a", 0, 0, 0], ["S", "4e", 0.3538, 0.1366, 0.6832], ["O", "4e", 0.1263, 0.0449, 0.7573], ["O", "4e", 0.2433, 0.1803, 0.1608], ["O", "4e", 0.3509, 0.6503, 0.6195]], "relaxed_in": "r²SCAN+U (U = 1.4 eV on Ti)", "starting_structure": "a guess, made by putting other elements into another crystal's structure, and relaxing or resizing it with learned potentials"}, "values": {"r²SCAN_gap_without_the_coupling_eV": 2.17, "r²SCAN_gap_with_the_coupling_eV": 2.17, "valence_top_at": "Γ", "conduction_bottom_at": "zone-boundary point k = (0.5, 0, 0)", "valence_spin_splitting_meV": 0, "valence_spin_splitting_coefficient_α_eV_Å": 0, "conduction_spin_splitting_meV": 0, "conduction_spin_splitting_coefficient_α_eV_Å": 0}, "ground_state": {"method": "r²SCAN+U", "program": "dft", "energy_above_hull_meV_per_atom": 62, "magnetic_order": "none"}, "notes_on_the_results": {"notes": ["Without the coupling, neither edge is a threefold level that lies clear of the other bands, so no split-off energy is given."]}, "run_times": {"this_property": ["r²SCAN single point (18 atoms, 40 k-points): 12 s on 4 vCPUs (AMD EPYC).", "r²SCAN single point (18 atoms, 162 k-points): 7 s on 16 vCPUs (AMD EPYC).", "r²SCAN single point with band energies (18 atoms, 40 k-points, bands at 103 k-points): 11 s on 16 vCPUs (AMD EPYC).", "r²SCAN single point with band energies (18 atoms, 40 k-points, bands at 19 k-points): 9 s on 4 vCPUs (AMD EPYC).", "r²SCAN+SOC single point with band energies (18 atoms, 40 k-points, with a search for the band edges over many further k-points): 12 s on 16 vCPUs (AMD EPYC).", "Together these used 9.4 vCPU-minutes."]}}